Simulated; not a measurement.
{"series": "Core levels after adsorption of Hthd on the close-packed faces of bare metals", "what_changes": "the metal", "about": "These values are gathered from the members' own records, and the series may have further members that aren't given here. A pair of members is compared in the methods that have both. The methods disagree on it if two put it in opposite orders, each by more than any stated margin, and it's otherwise too close to tell if one is within that margin. Signs are counted likewise. A percentage is null where the mean size is within the margin. Agreement between methods doesn't show that they're right.", "quantities": [{"quantity": "O 1s binding energy from the Fermi level, in eV", "methods_and_checks": ["Plane-wave PAW DFT in VASP 6.6.1, as the difference of total energies with and without a core hole, corrected on a surface for the hole's periodic images. Each functional takes the same structure, which r²SCAN+rVV10 in our DFT code relaxed, mostly from a learned potential's proposal. Each element's binding energies are tied to one measured line, so the functionals' agreement on their size shows little, and it's their changes between members that test them. The runs have a frozen core, and on our test molecules r²SCAN's 2p shifts of Al, Si, P and S were on average 6 to 7% larger than all-electron PySCF's, by up to 0.6 eV, and some metals' were off by as large a share or more. A small shift whose initial- and final-state parts nearly cancel can be off by a larger one. A member with unlike atoms of an element gives the sort that its note names. Unless the quantity names an element, that atom can be of another element from one member to the next, as the one that binds comes first. Outside metals each face has its own zero, its vacuum level, so a change of binding energy between faces includes that of their potentials, and spectra wouldn't show it as it stands. Members can differ in their site and coverage, and their own records have the known errors."], "members": [{"member": "bare Cu(111)", "note": "1s of O in Hthd, bonded to C, and to Cu of the surface; its sort is unchecked against measurements", "r²SCAN": 531.35, "RPBE": 531.25, "PBEsol": 531.36}, {"member": "bare Mo(110)", "note": "1s of O in Hthd, bonded to C, and to 3 Mo of the surface; its sort is unchecked against measurements", "r²SCAN": 531.53, "RPBE": 531.54, "PBEsol": 531.76}, {"member": "bare Ru(0001)", "note": "1s of O in Hthd, bonded to C, and to Ru of the surface; its sort is unchecked against measurements", "r²SCAN": 530.51, "RPBE": 530.55, "PBEsol": 530.74}], "agreement": {"margin": 0.1, "all methods": {"on_each_member's_sign": {"agree": 3, "disagree": 0}, "on_each_pair's_order": {"agree": 3, "disagree": 0}}, "RPBE against r²SCAN": {"on_each_member's_sign": {"agree": 3, "disagree": 0}, "on_each_pair's_order": {"agree": 3, "disagree": 0}, "mean_difference": -0.0167, "mean_absolute_difference_as_percent_of_the_mean_size": 0.0, "mean_absolute_difference_in_changes_between_members_as_percent_of_their_mean_size": 13.7}, "PBEsol against r²SCAN": {"on_each_member's_sign": {"agree": 3, "disagree": 0}, "on_each_pair's_order": {"agree": 3, "disagree": 0}, "mean_difference": 0.157, "mean_absolute_difference_as_percent_of_the_mean_size": 0.0, "mean_absolute_difference_in_changes_between_members_as_percent_of_their_mean_size": 21.6}}}, {"quantity": "shift from free Hthd's O bonded to C, in eV", "methods_and_checks": ["Plane-wave PAW DFT in VASP 6.6.1, as the difference of total energies with and without a core hole, corrected on a surface for the hole's periodic images. Each functional takes the same structure, which r²SCAN+rVV10 in our DFT code relaxed, mostly from a learned potential's proposal. Each element's binding energies are tied to one measured line, so the functionals' agreement on their size shows little, and it's their changes between members that test them. The runs have a frozen core, and on our test molecules r²SCAN's 2p shifts of Al, Si, P and S were on average 6 to 7% larger than all-electron PySCF's, by up to 0.6 eV, and some metals' were off by as large a share or more. A small shift whose initial- and final-state parts nearly cancel can be off by a larger one. A member with unlike atoms of an element gives the sort that its note names. Unless the quantity names an element, that atom can be of another element from one member to the next, as the one that binds comes first. Outside metals each face has its own zero, its vacuum level, so a change of binding energy between faces includes that of their potentials, and spectra wouldn't show it as it stands. Members can differ in their site and coverage, and their own records have the known errors."], "members": [{"member": "bare Cu(111)", "note": "1s of O in Hthd, bonded to C, and to Cu of the surface; counted from free Hthd's O bonded to C; its sort is unchecked against measurements", "r²SCAN": -0.76, "RPBE": -0.99}, {"member": "bare Mo(110)", "note": "1s of O in Hthd, bonded to C, and to 3 Mo of the surface; counted from free Hthd's O bonded to C; its sort is unchecked against measurements", "RPBE": -0.86, "PBEsol": -0.58}, {"member": "bare Ru(0001)", "note": "1s of O in Hthd, bonded to C, and to Ru of the surface; counted from free Hthd's O bonded to C; its sort is unchecked against measurements", "RPBE": -1.43, "PBEsol": -1.17}]}, {"quantity": "C 1s binding energy from the Fermi level, in eV", "methods_and_checks": ["Plane-wave PAW DFT in VASP 6.6.1, as the difference of total energies with and without a core hole, corrected on a surface for the hole's periodic images. Each functional takes the same structure, which r²SCAN+rVV10 in our DFT code relaxed, mostly from a learned potential's proposal. Each element's binding energies are tied to one measured line, so the functionals' agreement on their size shows little, and it's their changes between members that test them. The runs have a frozen core, and on our test molecules r²SCAN's 2p shifts of Al, Si, P and S were on average 6 to 7% larger than all-electron PySCF's, by up to 0.6 eV, and some metals' were off by as large a share or more. A small shift whose initial- and final-state parts nearly cancel can be off by a larger one. A member with unlike atoms of an element gives the sort that its note names. Unless the quantity names an element, that atom can be of another element from one member to the next, as the one that binds comes first. Outside metals each face has its own zero, its vacuum level, so a change of binding energy between faces includes that of their potentials, and spectra wouldn't show it as it stands. Members can differ in their site and coverage, and their own records have the known errors."], "members": [{"member": "bare Cu(111)", "note": "1s of C in Hthd, bonded to O and 2 C; its sort is unchecked against measurements", "r²SCAN": 285.85, "RPBE": 285.69, "PBEsol": 285.83}, {"member": "bare Mo(110)", "note": "1s of C in Hthd, bonded to O and 2 C, and to Mo of the surface; its sort is unchecked against measurements", "r²SCAN": 285.15, "RPBE": 285.16, "PBEsol": 285.31}, {"member": "bare Ru(0001)", "note": "1s of C in Hthd, bonded to O and 2 C, and to Ru of the surface; its sort is unchecked against measurements", "r²SCAN": 284.95, "RPBE": 284.99, "PBEsol": 285.14}], "agreement": {"margin": 0.1, "all methods": {"on_each_member's_sign": {"agree": 3, "disagree": 0}, "on_each_pair's_order": {"agree": 3, "disagree": 0}}, "RPBE against r²SCAN": {"on_each_member's_sign": {"agree": 3, "disagree": 0}, "on_each_pair's_order": {"agree": 3, "disagree": 0}, "mean_difference": -0.0367, "mean_absolute_difference_as_percent_of_the_mean_size": 0.0, "mean_absolute_difference_in_changes_between_members_as_percent_of_their_mean_size": 22.2}, "PBEsol against r²SCAN": {"on_each_member's_sign": {"agree": 3, "disagree": 0}, "on_each_pair's_order": {"agree": 3, "disagree": 0}, "mean_difference": 0.11, "mean_absolute_difference_as_percent_of_the_mean_size": 0.0, "mean_absolute_difference_in_changes_between_members_as_percent_of_their_mean_size": 23.3}}}, {"quantity": "shift from free Hthd's C bonded to O and 2 C, in eV", "methods_and_checks": ["Plane-wave PAW DFT in VASP 6.6.1, as the difference of total energies with and without a core hole, corrected on a surface for the hole's periodic images. Each functional takes the same structure, which r²SCAN+rVV10 in our DFT code relaxed, mostly from a learned potential's proposal. Each element's binding energies are tied to one measured line, so the functionals' agreement on their size shows little, and it's their changes between members that test them. The runs have a frozen core, and on our test molecules r²SCAN's 2p shifts of Al, Si, P and S were on average 6 to 7% larger than all-electron PySCF's, by up to 0.6 eV, and some metals' were off by as large a share or more. A small shift whose initial- and final-state parts nearly cancel can be off by a larger one. A member with unlike atoms of an element gives the sort that its note names. Unless the quantity names an element, that atom can be of another element from one member to the next, as the one that binds comes first. Outside metals each face has its own zero, its vacuum level, so a change of binding energy between faces includes that of their potentials, and spectra wouldn't show it as it stands. Members can differ in their site and coverage, and their own records have the known errors."], "members": [{"member": "bare Cu(111)", "note": "1s of C in Hthd, bonded to O and 2 C; counted from free Hthd's C bonded to O and 2 C (the mean of 2 such atoms, at 292.26 eV in r²SCAN, which lie from 292.21 to 292.31); its sort is unchecked against measurements", "r²SCAN": -1.56, "RPBE": -1.73, "PBEsol": -1.51}, {"member": "bare Mo(110)", "note": "1s of C in Hthd, bonded to O and 2 C, and to Mo of the surface; counted from free Hthd's C bonded to O and 2 C (the mean of 2 such atoms, at 292.26 eV in r²SCAN, which lie from 292.21 to 292.31); its sort is unchecked against measurements", "r²SCAN": -2.48, "RPBE": -2.42, "PBEsol": -2.21}, {"member": "bare Ru(0001)", "note": "1s of C in Hthd, bonded to O and 2 C, and to Ru of the surface; counted from free Hthd's C bonded to O and 2 C (the mean of 2 such atoms, at 292.26 eV in r²SCAN, which lie from 292.21 to 292.31); its sort is unchecked against measurements", "r²SCAN": -2.26, "RPBE": -2.17, "PBEsol": -1.95}], "agreement": {"margin": 0.1, "all methods": {"on_each_member's_sign": {"agree": 3, "disagree": 0}, "on_each_pair's_order": {"agree": 3, "disagree": 0}}, "RPBE against r²SCAN": {"on_each_member's_sign": {"agree": 3, "disagree": 0}, "on_each_pair's_order": {"agree": 3, "disagree": 0}, "mean_difference": -0.00667, "mean_absolute_difference_as_percent_of_the_mean_size": 5.1, "mean_absolute_difference_in_changes_between_members_as_percent_of_their_mean_size": 28.3}, "PBEsol against r²SCAN": {"on_each_member's_sign": {"agree": 3, "disagree": 0}, "on_each_pair's_order": {"agree": 3, "disagree": 0}, "mean_difference": 0.21, "mean_absolute_difference_as_percent_of_the_mean_size": 10.0, "mean_absolute_difference_in_changes_between_members_as_percent_of_their_mean_size": 28.3}}}, {"quantity": "shift from free Hthd's O bonded to H and C, in eV", "methods_and_checks": ["Plane-wave PAW DFT in VASP 6.6.1, as the difference of total energies with and without a core hole, corrected on a surface for the hole's periodic images. Each functional takes the same structure, which r²SCAN+rVV10 in our DFT code relaxed, mostly from a learned potential's proposal. Each element's binding energies are tied to one measured line, so the functionals' agreement on their size shows little, and it's their changes between members that test them. The runs have a frozen core, and on our test molecules r²SCAN's 2p shifts of Al, Si, P and S were on average 6 to 7% larger than all-electron PySCF's, by up to 0.6 eV, and some metals' were off by as large a share or more. A small shift whose initial- and final-state parts nearly cancel can be off by a larger one. A member with unlike atoms of an element gives the sort that its note names. Unless the quantity names an element, that atom can be of another element from one member to the next, as the one that binds comes first. Outside metals each face has its own zero, its vacuum level, so a change of binding energy between faces includes that of their potentials, and spectra wouldn't show it as it stands. Members can differ in their site and coverage, and their own records have the known errors."], "members": [{"member": "bare Cu(111)", "note": "1s of O in Hthd, bonded to H and C; counted from free Hthd's O bonded to H and C; its sort is unchecked against measurements", "r²SCAN": -0.54, "RPBE": -0.75, "PBEsol": -0.6}, {"member": "bare Mo(110)", "note": "1s of O in Hthd, bonded to H and C, and to Mo of the surface; counted from free Hthd's O bonded to H and C; its sort is unchecked against measurements", "r²SCAN": -0.09, "RPBE": -0.2, "PBEsol": 0.01}, {"member": "bare Ru(0001)", "note": "1s of O in Hthd, bonded to H and C, and to Ru of the surface; counted from free Hthd's O bonded to H and C; its sort is unchecked against measurements", "r²SCAN": -1.28, "RPBE": -1.33, "PBEsol": -1.09}], "agreement": {"margin": 0.1, "all methods": {"on_each_member's_sign": {"agree": 2, "disagree": 0, "too_close_to_tell": 1}, "on_each_pair's_order": {"agree": 3, "disagree": 0}}, "RPBE against r²SCAN": {"on_each_member's_sign": {"agree": 2, "disagree": 0, "too_close_to_tell": 1}, "on_each_pair's_order": {"agree": 3, "disagree": 0}, "mean_difference": -0.123, "mean_absolute_difference_as_percent_of_the_mean_size": 19.4, "mean_absolute_difference_in_changes_between_members_as_percent_of_their_mean_size": 13.4}, "PBEsol against r²SCAN": {"on_each_member's_sign": {"agree": 2, "disagree": 0, "too_close_to_tell": 1}, "on_each_pair's_order": {"agree": 3, "disagree": 0}, "mean_difference": 0.0767, "mean_absolute_difference_as_percent_of_the_mean_size": 18.3, "mean_absolute_difference_in_changes_between_members_as_percent_of_their_mean_size": 21.0}}}, {"quantity": "shift from free Hthd's C bonded to 3 H and C, in eV", "methods_and_checks": ["Plane-wave PAW DFT in VASP 6.6.1, as the difference of total energies with and without a core hole, corrected on a surface for the hole's periodic images. Each functional takes the same structure, which r²SCAN+rVV10 in our DFT code relaxed, mostly from a learned potential's proposal. Each element's binding energies are tied to one measured line, so the functionals' agreement on their size shows little, and it's their changes between members that test them. The runs have a frozen core, and on our test molecules r²SCAN's 2p shifts of Al, Si, P and S were on average 6 to 7% larger than all-electron PySCF's, by up to 0.6 eV, and some metals' were off by as large a share or more. A small shift whose initial- and final-state parts nearly cancel can be off by a larger one. A member with unlike atoms of an element gives the sort that its note names. Unless the quantity names an element, that atom can be of another element from one member to the next, as the one that binds comes first. Outside metals each face has its own zero, its vacuum level, so a change of binding energy between faces includes that of their potentials, and spectra wouldn't show it as it stands. Members can differ in their site and coverage, and their own records have the known errors."], "members": [{"member": "bare Cu(111)", "note": "1s of C in Hthd, bonded to 3 H and C; counted from free Hthd's C bonded to 3 H and C (the one at 290.43 eV in r²SCAN, 1.54 Å from its heavy neighbour); its sort is unchecked against measurements. Of its like atoms that share a line, only the one with the hole gives the shift. They differ in the gas, so a step to another member can include a change of atom.", "r²SCAN": -0.88, "RPBE": -1.03, "PBEsol": -0.94}, {"member": "bare Mo(110)", "note": "1s of C in Hthd, bonded to 3 H and C; counted from free Hthd's C bonded to 3 H and C (the one at 290.46 eV in r²SCAN, 1.53 Å from its heavy neighbour); its sort is unchecked against measurements. Of its like atoms that share a line, only the one with the hole gives the shift. They differ in the gas, so a step to another member can include a change of atom.", "r²SCAN": -0.93, "RPBE": -1.06, "PBEsol": -0.9}, {"member": "bare Ru(0001)", "note": "1s of C in Hthd, bonded to 3 H and C; counted from free Hthd's C bonded to 3 H and C (the mean of 6 such atoms, at 290.37 eV in r²SCAN, which lie from 290.15 to 290.46); its sort is unchecked against measurements", "r²SCAN": -1.33, "RPBE": -1.44, "PBEsol": -1.29}], "agreement": {"margin": 0.1, "all methods": {"on_each_member's_sign": {"agree": 3, "disagree": 0}, "on_each_pair's_order": {"agree": 2, "disagree": 0, "too_close_to_tell": 1}}, "RPBE against r²SCAN": {"on_each_member's_sign": {"agree": 3, "disagree": 0}, "on_each_pair's_order": {"agree": 2, "disagree": 0, "too_close_to_tell": 1}, "mean_difference": -0.13, "mean_absolute_difference_as_percent_of_the_mean_size": 12.4, "mean_absolute_difference_in_changes_between_members_as_percent_of_their_mean_size": 8.9}, "PBEsol against r²SCAN": {"on_each_member's_sign": {"agree": 3, "disagree": 0}, "on_each_pair's_order": {"agree": 2, "disagree": 0, "too_close_to_tell": 1}, "mean_difference": 0.00333, "mean_absolute_difference_as_percent_of_the_mean_size": 4.1, "mean_absolute_difference_in_changes_between_members_as_percent_of_their_mean_size": 22.2}}}, {"quantity": "shift from free Hthd's C bonded to H and 2 C, in eV", "methods_and_checks": ["Plane-wave PAW DFT in VASP 6.6.1, as the difference of total energies with and without a core hole, corrected on a surface for the hole's periodic images. Each functional takes the same structure, which r²SCAN+rVV10 in our DFT code relaxed, mostly from a learned potential's proposal. Each element's binding energies are tied to one measured line, so the functionals' agreement on their size shows little, and it's their changes between members that test them. The runs have a frozen core, and on our test molecules r²SCAN's 2p shifts of Al, Si, P and S were on average 6 to 7% larger than all-electron PySCF's, by up to 0.6 eV, and some metals' were off by as large a share or more. A small shift whose initial- and final-state parts nearly cancel can be off by a larger one. A member with unlike atoms of an element gives the sort that its note names. Unless the quantity names an element, that atom can be of another element from one member to the next, as the one that binds comes first. Outside metals each face has its own zero, its vacuum level, so a change of binding energy between faces includes that of their potentials, and spectra wouldn't show it as it stands. Members can differ in their site and coverage, and their own records have the known errors."], "members": [{"member": "bare Cu(111)", "note": "1s of C in Hthd, bonded to H and 2 C; counted from free Hthd's C bonded to H and 2 C; its sort is unchecked against measurements", "r²SCAN": -0.54, "RPBE": -0.76, "PBEsol": -0.62}, {"member": "bare Mo(110)", "note": "1s of C in Hthd, bonded to H and 2 C, and to 2 Mo of the surface; counted from free Hthd's C bonded to H and 2 C; its sort is unchecked against measurements", "r²SCAN": -0.83, "RPBE": -0.87, "PBEsol": -0.66}, {"member": "bare Ru(0001)", "note": "1s of C in Hthd, bonded to H and 2 C, and to Ru of the surface; counted from free Hthd's C bonded to H and 2 C; its sort is unchecked against measurements", "r²SCAN": -0.48, "RPBE": -0.53, "PBEsol": -0.32}], "agreement": {"margin": 0.1, "all methods": {"on_each_member's_sign": {"agree": 3, "disagree": 0}, "on_each_pair's_order": {"agree": 1, "disagree": 0, "too_close_to_tell": 2}}, "RPBE against r²SCAN": {"on_each_member's_sign": {"agree": 3, "disagree": 0}, "on_each_pair's_order": {"agree": 2, "disagree": 0, "too_close_to_tell": 1}, "mean_difference": -0.103, "mean_absolute_difference_as_percent_of_the_mean_size": 16.8, "mean_absolute_difference_in_changes_between_members_as_percent_of_their_mean_size": 51.4}, "PBEsol against r²SCAN": {"on_each_member's_sign": {"agree": 3, "disagree": 0}, "on_each_pair's_order": {"agree": 1, "disagree": 0, "too_close_to_tell": 2}, "mean_difference": 0.0833, "mean_absolute_difference_as_percent_of_the_mean_size": 22.2, "mean_absolute_difference_in_changes_between_members_as_percent_of_their_mean_size": 71.4}}}, {"quantity": "shift from free Hthd's C bonded to 4 C, in eV", "methods_and_checks": ["Plane-wave PAW DFT in VASP 6.6.1, as the difference of total energies with and without a core hole, corrected on a surface for the hole's periodic images. Each functional takes the same structure, which r²SCAN+rVV10 in our DFT code relaxed, mostly from a learned potential's proposal. Each element's binding energies are tied to one measured line, so the functionals' agreement on their size shows little, and it's their changes between members that test them. The runs have a frozen core, and on our test molecules r²SCAN's 2p shifts of Al, Si, P and S were on average 6 to 7% larger than all-electron PySCF's, by up to 0.6 eV, and some metals' were off by as large a share or more. A small shift whose initial- and final-state parts nearly cancel can be off by a larger one. A member with unlike atoms of an element gives the sort that its note names. Unless the quantity names an element, that atom can be of another element from one member to the next, as the one that binds comes first. Outside metals each face has its own zero, its vacuum level, so a change of binding energy between faces includes that of their potentials, and spectra wouldn't show it as it stands. Members can differ in their site and coverage, and their own records have the known errors."], "members": [{"member": "bare Cu(111)", "note": "1s of C in Hthd, bonded to 4 C; counted from free Hthd's C bonded to 4 C (the one at 290.72 eV in r²SCAN, 1.53, 1.53, 1.54 and 1.54 Å from its heavy neighbours); its sort is unchecked against measurements. Of its like atoms that share a line, only the one with the hole gives the shift. They differ in the gas, so a step to another member can include a change of atom.", "r²SCAN": -0.38, "RPBE": -0.55, "PBEsol": -0.45}, {"member": "bare Mo(110)", "note": "1s of C in Hthd, bonded to 4 C; counted from free Hthd's C bonded to 4 C (the one at 290.72 eV in r²SCAN, 1.53, 1.53, 1.54 and 1.54 Å from its heavy neighbours); its sort is unchecked against measurements. Of its like atoms that share a line, only the one with the hole gives the shift. They differ in the gas, so a step to another member can include a change of atom.", "r²SCAN": -0.64, "RPBE": -0.72, "PBEsol": -0.57}, {"member": "bare Ru(0001)", "note": "1s of C in Hthd, bonded to 4 C; the mean of 1 at -0.81 and 1 at -0.69 in r²SCAN; counted from free Hthd's C bonded to 4 C (the one at 290.72 eV in r²SCAN, 1.53, 1.53, 1.54 and 1.54 Å from its heavy neighbours) and free Hthd's C bonded to 4 C (the one at 290.98 eV in r²SCAN, 1.51, 1.53, 1.54 and 1.54 Å from its heavy neighbours); its sort is unchecked against measurements", "r²SCAN": -0.75, "RPBE": -0.83, "PBEsol": -0.68}], "agreement": {"margin": 0.1, "all methods": {"on_each_member's_sign": {"agree": 3, "disagree": 0}, "on_each_pair's_order": {"agree": 3, "disagree": 0}}, "RPBE against r²SCAN": {"on_each_member's_sign": {"agree": 3, "disagree": 0}, "on_each_pair's_order": {"agree": 3, "disagree": 0}, "mean_difference": -0.11, "mean_absolute_difference_as_percent_of_the_mean_size": 18.6, "mean_absolute_difference_in_changes_between_members_as_percent_of_their_mean_size": 24.3}, "PBEsol against r²SCAN": {"on_each_member's_sign": {"agree": 3, "disagree": 0}, "on_each_pair's_order": {"agree": 3, "disagree": 0}, "mean_difference": 0.0233, "mean_absolute_difference_as_percent_of_the_mean_size": 11.9, "mean_absolute_difference_in_changes_between_members_as_percent_of_their_mean_size": 37.8}}}, {"quantity": "shift from the substrate's own line, of a surface atom that the species has changed, in eV", "methods_and_checks": ["Plane-wave PAW DFT in VASP 6.6.1, as the difference of total energies with and without a core hole, corrected on a surface for the hole's periodic images. Each functional takes the same structure, which r²SCAN+rVV10 in our DFT code relaxed, mostly from a learned potential's proposal. Each element's binding energies are tied to one measured line, so the functionals' agreement on their size shows little, and it's their changes between members that test them. The runs have a frozen core, and on our test molecules r²SCAN's 2p shifts of Al, Si, P and S were on average 6 to 7% larger than all-electron PySCF's, by up to 0.6 eV, and some metals' were off by as large a share or more. A small shift whose initial- and final-state parts nearly cancel can be off by a larger one. A member with unlike atoms of an element gives the sort that its note names. Unless the quantity names an element, that atom can be of another element from one member to the next, as the one that binds comes first. Outside metals each face has its own zero, its vacuum level, so a change of binding energy between faces includes that of their potentials, and spectra wouldn't show it as it stands. Members can differ in their site and coverage, and their own records have the known errors."], "members": [{"member": "bare Cu(111)", "note": "2p3/2 of surface Cu bonded to 9 Cu, and to O of the species; its sort is unchecked against measurements", "r²SCAN": -0.33, "RPBE": -0.35, "PBEsol": -0.36}, {"member": "bare Mo(110)", "note": "3d5/2 of surface Mo bonded to 10 Mo, and to O of the species; its sort is unchecked against measurements", "r²SCAN": -0.12, "RPBE": -0.13, "PBEsol": -0.12}, {"member": "bare Ru(0001)", "note": "3d5/2 of surface Ru bonded to 9 Ru, and to O of the species; its sort is unchecked against measurements", "r²SCAN": -0.28, "RPBE": -0.28, "PBEsol": -0.24}], "agreement": {"margin": 0.1, "all methods": {"on_each_member's_sign": {"agree": 3, "disagree": 0}, "on_each_pair's_order": {"agree": 2, "disagree": 0, "too_close_to_tell": 1}}, "RPBE against r²SCAN": {"on_each_member's_sign": {"agree": 3, "disagree": 0}, "on_each_pair's_order": {"agree": 2, "disagree": 0, "too_close_to_tell": 1}, "mean_difference": -0.01, "mean_absolute_difference_as_percent_of_the_mean_size": 4.1, "mean_absolute_difference_in_changes_between_members_as_percent_of_their_mean_size": 9.5}, "PBEsol against r²SCAN": {"on_each_member's_sign": {"agree": 3, "disagree": 0}, "on_each_pair's_order": {"agree": 2, "disagree": 0, "too_close_to_tell": 1}, "mean_difference": 0.00333, "mean_absolute_difference_as_percent_of_the_mean_size": 9.6, "mean_absolute_difference_in_changes_between_members_as_percent_of_their_mean_size": 33.3}}}]}